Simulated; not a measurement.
{"formula": "Ba3MgRuIrO9", "space_group": "P-3m1", "property": "effective masses", "method": {"name": "r²SCAN without spin–orbit coupling or phonons, as the bare bands' conductivity masses, averaged over each edge's carriers at 300 K", "program": "The DFT code and BoltzTraP2 26.3.1", "known_error": "We have no test on magnets or on bands as narrow as its electrons' and holes', whose masses depend strongly on the functional, and whose real carriers often hop as small polarons."}, "notes": ["A carrier's mass is the harmonic mean over directions.", "The distance to the next band is the least at one k-point, among the states within 0.1 eV of the edge.", "The masses are averaged over magnetic domains.", "The moments are held in their order, which a real crystal may have lost at 300 K. Another order, even of nearly the same energy, can halve or double a heavy mass.", "Values are capped at 50 mₑ. A heavier mass is only rough, and the interpolation's noise can make it far too light.", "The remaining notes are on the crystal's structure and ground state.", "With spin–orbit coupling a gap in r²SCAN is usually too narrow, so it needn't be nearer the real one than the gap without.", "The magnetic orders were compared without spin–orbit coupling, which is strong on Ru and Ir, and can change which is lowest.", "r²SCAN can choose the wrong magnetic order, or give one to a crystal that really has none."], "caution": "Some of these results are doubtful; see the notes after them.", "structure": {"cell": {"a": 5.773, "c": 14.212}, "sites": [["Ba", "2c", 0, 0, 0.2488], ["Ba", "2d", "1/3", "2/3", 0.0883], ["Ba", "2d", "1/3", "2/3", 0.41], ["Mg", "1a", 0, 0, 0], ["Mg", "1b", 0, 0, 0.5], ["Ru", "2d", "1/3", "2/3", 0.6531], ["Ir", "2d", "1/3", "2/3", 0.8448], ["O", "6i", 0.1717, 0.8283, 0.583], ["O", "6i", 0.1709, 0.8291, 0.9181], ["O", "6i", 0.484, 0.516, 0.7498]], "relaxed_in": "r²SCAN", "starting_structure": "a calculated one from the Materials Project"}, "values": {"electron_mass_mₑ": 4.2, "electron_masses_by_direction_mₑ": {"in the ab plane": 2.8, "along c": "over 50"}, "electron_density_of_states_mass_mₑ": 5.2, "effective_density_of_conduction_states_at_300_K_per_cm3": 3e+20, "distance_to_the_next_conduction_band_of_its_spin_eV": 0.01, "hole_mass_mₑ": 8.2, "hole_masses_by_direction_mₑ": {"in the ab plane": 5.5, "along c": "over 50"}, "hole_density_of_states_mass_mₑ": 6.8, "effective_density_of_valence_states_at_300_K_per_cm3": 4.4e+20, "distance_to_the_next_valence_band_of_its_spin_eV": 0.0}, "ground_state": {"method": "r²SCAN", "program": "dft", "energy_above_hull_meV_per_atom": 3, "magnetic_order": "antiferromagnetic"}, "notes_on_the_results": {"notes": ["Spin–orbit coupling, which is left out, takes much of r²SCAN's gap, so the real masses may be far from these, and even several times lighter.", "Electrons: 2.81 mₑ in the ab plane and 1100 along c, with a harmonic mean of 4.21. Their density-of-states mass, with all bands and valleys, is 5.22 mₑ. At the edge's own wavevector, the next band of its spin lies 0.07 eV higher. Among the states within 0.1 eV of the edge, that vertical distance falls to about 0.01 eV.", "Holes: 5.52 mₑ in the ab plane and 320 along c, with a harmonic mean of 8.21. Their density-of-states mass, with all bands and valleys, is 6.77 mₑ. At the edge's own wavevector, the next band of its spin lies 0.07 eV lower. Among the states within 0.1 eV of the edge, that vertical distance falls to zero.", "The gap of these bands, 0.17 eV, is well under HSE06's, 1.33, but HSE06 can overstate the gaps of such compounds, so either may be the nearer.", "The real crystal may be a metal, without these band edges.", "The magnetic cell is twice as large as the crystal's primitive cell. That folds the bands, so the next band can be the same one, brought from another wavevector.", "The remaining notes are on the crystal's structure and ground state.", "In its magnetic order, a distortion strains the crystal by up to 0.4% and shifts atoms by up to 0.02 Å, which is averaged out in the structure that is given.", "Without a U, the gap in r²SCAN of a compound with moments on an open d shell can be several times too narrow."]}, "run_times": {"this_property": ["r²SCAN single point with band energies, 7 runs (60 atoms, 64 k-points, spin-polarised): from 79 s (bands at 22 k-points) to 7.2 min (bands at 256 k-points) on 16 vCPUs (AMD EPYC), summing to 31 min.", "BoltzTraP2, band interpolation and Boltzmann transport (60 atoms, 16 bands, 375 irreducible k-points): 4 s on 4 vCPUs (Intel Xeon).", "Together these used 8.4 vCPU-hours."]}}